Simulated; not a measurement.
{"formula": "Ca2Pd5SnGe2", "space_group": "P4/mbm", "property": "Bader charges", "method": {"name": "r²SCAN, with Bader's analysis of the density", "program": "our DFT code", "known_error": "In our tests on over 100 crystals, our DFT code's and VASP's mean charges of an element differed by 0.01 e in the median, and by about 0.3 e at most, in perchlorates, where our DFT code's match a calculation with all the electrons."}, "notes": ["Sites are numbered by element in the order of the structure's list, and are given only where an element's atoms differ by 0.05 e or more.", "A Bader charge is not an oxidation state: in a salt it's usually smaller, and in an alloy it also counts how the atoms share the space.", "Our own script averages the atoms' charges, and gives any maximum of the density on a bond between two like atoms of a non-metal or metalloid to those atoms.", "Electrons between the atoms, as in an electride, count as an atom's unless the density has a maximum there.", "The values leave out spin–orbit coupling."], "values": {"mean_charges_e": {"Ca": 1.41, "Pd": -0.64, "Sn": 0.44, "Ge": -0.02}, "charges_of_unlike_sites_e": {"Pd1": -0.69, "Pd2": -0.63}, "mean_basin_volumes_Å3": {"Ca": 13.3, "Pd": 21.2, "Sn": 19.8, "Ge": 16.1}}, "structure": {"cell": {"a": 10.254, "c": 3.51}, "sites": [["Ca", "4g", 0.1744, 0.6744, 0], ["Pd", "2c", 0, 0.5, 0.5], ["Pd", "8j", 0.0615, 0.2052, 0.5], ["Sn", "2a", 0, 0, 0], ["Ge", "4g", 0.375, 0.875, 0]], "relaxed_in": "r²SCAN", "starting_structure": "a calculated one from the Alexandria database"}, "ground_state": {"method": "r²SCAN", "program": "our DFT code", "energy_above_hull_meV_per_atom": 80, "magnetic_order": "none"}, "run_times": {"this_property": ["Our DFT code, r²SCAN single point with Bader charges (20 atoms, 252 k-points): 33 s on 16 vCPUs (Intel Xeon)."]}}